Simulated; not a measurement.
{"film": "fluorosilicate glass (SiOF) with 7% F", "guest": "Ta", "charge": "0", "method": "Plane-wave PAW DFT in our DFT code, at Γ, in fixed periodic cells with one added atom of the guest. Many starts were proposed by a learned potential, and r²SCAN found every structure here, with a cutoff of 330 eV, coarse grids and a held total spin. Energies are single points at those structures, with a free spin and the program's search for lower electronic states, in r²SCAN, r²SCAN+rVV10 and PBEsol at 570 eV, and in HSE06 and DD-PBE0 at 510 eV. (The cutoffs are smooth, and the program's warnings quote their upper ends, 10% higher.) Another method may prefer another site, spin or path than r²SCAN's. DD-PBE0 is PBE0 with 1/ε∞ of exact exchange, here 0.48. A full shell with a wide gap was tested for a magnetic state only in r²SCAN. There is no spin–orbit coupling, and no thermal or zero-point term. A cell's highest filled and lowest empty Kohn–Sham levels are given where they lie at the guest, shifted for its images, which can put them outside the gap.", "cells": "The film is modelled by 5 periodic cells, with no surface, which were chosen from 12 for a low energy and a wide gap. Each was built from chosen groups, with no dangling bond, by Wooten, Winer and Weaire's bond switching on our own rough springs, at a chosen 2.1 g/cm³, so its chemistry is assumed, and a deposited film has more defects. The learned potential PET-MAD-S 1.6 then relaxed each, with or without a brief anneal, and kept whichever of 50 or more local disturbances lowered it, and r²SCAN+rVV10 relaxed it to zero stress. This record uses 3 of them.", "check_against_measurements": "This film and charge haven't been checked. In the method's main check, which it missed, singly charged ions' barriers in SiO₂ and As₂Se₃ were about a quarter too low. Six looser comparisons were from 56% too low to 31% too high, and four disputed or doubtful measurements were missed by factors of 2 to 9.", "known_errors": "Cells' barriers scatter by a median 21% of their mean. A missed chain leaves a barrier too high, and a missed site too low. Searched twice as hard from another seed, 11 barriers under 2.8 eV moved by a mean of 7% (37% at worst). Higher ones are usually too high: 11 moved by a mean of 12% (39% at worst), mostly downwards. The RPA, at r²SCAN's structures, differed from 113 full shells' barriers by a mean of 4%, and VASP's r²SCAN from 14 barriers by 1%. In cells four times as large, 9 barriers at charge +1 moved by a mean of 1.4%, and 3 other saddles weren't found again. Real films have rarer and deeper traps, and other defects, than a few small cells do.", "film_alone": {"atoms_in_a_cell": {"Si": 36, "F": 8, "O": 68}, "density_g_per_cm3": 2.2, "r²SCAN_permittivity_at_Γ_as_a_median_of_three_cells": {"static": 3.58, "optical": 2.07}, "gap_at_Γ_eV": {"r²SCAN": 6.57, "r²SCAN+rVV10": 6.45, "PBEsol": 5.86, "HSE06": 7.68, "DD-PBE0": 10.86}}, "definitions": "A cell's barrier is the highest top on the lowest chain of hops found that takes the guest from its lowest site to a site at least 10 Å away, and counts from the lowest site. The search, in r²SCAN, pulled the guest from the low sites in many directions, ran elastic bands between some of them, converged the saddles that mattered, and relaxed to both sides of each. The other methods were run only at the first site and r²SCAN's one or two highest tops, so they can miss their own highest. It's that atom's own barrier, with no field and no other defect. The charge is the whole cell's, and the barrier has no correction for its images. The film's strain energy is that of its atoms as they stand, with the guest taken away, over the untouched film. Its lasting change compares the last site with the first, each emptied and relaxed. Two of the film's atoms count as bonded up to 0.33 Å over their covalent radii's sum, unless both are Si, Ge, B or P and they share two or more N, O or C neighbours. A bond is listed as broken or made only if their distance also changes by over 0.5 Å, and a metal's contacts with metals, Si or Ge aren't listed.", "this_charge's_mean_energy_over_the_stablest_at_mid-gap_eV": {"r²SCAN": 0.0, "HSE06": 0.0}, "mean_barrier_eV": {"r²SCAN+rVV10": 4.55, "PBEsol": 4.44, "HSE06": 4.7, "DD-PBE0": 4.83}, "methods_spread_percent_of_r²SCAN's": 8, "methods_agree_on_the_cells'_order": false, "rates": {"about": "log₁₀ of the rate a second of such a move, from each method's mean barrier, with an assumed prefactor of 10¹³ a second, no field, and the film and the charge unchanged. An error of 0.2 eV is 1.5 powers of ten at 400 °C.", "100 °C": {"r²SCAN": -49.1, "r²SCAN+rVV10": -48.5, "PBEsol": -47.0, "HSE06": -50.5, "DD-PBE0": -52.2, "r²SCAN's_slowest_and_fastest_cells": [-63.1, -39.1]}, "400 °C": {"r²SCAN": -21.4, "r²SCAN+rVV10": -21.1, "PBEsol": -20.2, "HSE06": -22.2, "DD-PBE0": -23.2, "r²SCAN's_slowest_and_fastest_cells": [-29.2, -15.9]}}, "by_cell": {"cell 1": {"search": "880 pulls (339 of them drawing together atoms of the film that had lost a bond) and 24 bands met 595 sites and 29 converged saddles, in 46,732 force calls, of which the last 3,322 gained little or nothing. It had gone on from a lower site that was found after it first ended.", "barrier_eV": {"r²SCAN": 4.31, "r²SCAN+rVV10": 4.28, "PBEsol": 3.99, "HSE06": 4.42, "DD-PBE0": 4.72}, "r²SCAN": {"lowest_site": {"film's_bonds_changed": {"broken": {"Si–F": 1, "Si–O": 2}, "made": {"Si–O": 1}}, "neighbours_Å": "F 1.86, O 1.87, Si 2.57, Si 2.58, O 2.66", "guest's_Bader_charge_e": 1.84, "cell's_moment_μB": 1.0, "guest's_Hirshfeld_moment_μB": 0.78, "highest_filled_level": {"over_the_film's_valence_edge_eV": 2.87, "share_on_the_guest": 0.7}, "lowest_empty_level": {"over_the_film's_valence_edge_eV": 4.93, "share_on_the_guest": 0.62}, "film's_strain_energy_eV": 12.32, "atoms_within_3.6_Å_of_the_guest_xyz": "F -0.53 1.74 0.41; O -0.57 -1.74 -0.36; Si 1.06 -0.36 2.31; Si 2.47 -0.32 -0.64; O -2.01 0.48 -1.68; O -0.19 0.19 3.22; O -0.07 2.05 -2.52; Si -1.32 -2.74 -1.41; F 2.55 -1.05 -2.07; O 3.19 -1.38 0.39; Si -1.37 1.25 -2.99; F 1.28 -1.86 2.79"}, "highest_top": {"distance_from_the_lowest_site_Å": 9.7, "film's_bonds_changed_since_then": {"broken": {"Si–O": 4}, "made": {"Si–Si": 1, "Si–F": 1, "Si–O": 2}}, "neighbours_Å": "O 1.73, O 1.96, F 2.20, Si 2.51, F 2.65, O 2.89", "guest's_Bader_charge_e": 1.9, "cell's_moment_μB": 1.0, "guest's_Hirshfeld_moment_μB": 0.78, "highest_filled_level": {"over_the_film's_valence_edge_eV": 3.69, "share_on_the_guest": 0.64}, "lowest_empty_level": {"over_the_film's_valence_edge_eV": 5.71, "share_on_the_guest": 0.55}, "film's_strain_energy_eV": 14.34, "atoms_within_3.6_Å_of_the_guest_xyz": "O 0.70 -0.36 -1.54; O -1.92 0.13 0.33; F 1.84 -0.86 0.83; Si -0.94 1.79 -1.49; F -0.75 -1.84 1.75; O -0.65 -2.76 -0.57; O 1.25 0.51 2.83; Si 2.54 0.02 2.01; Si -1.61 -2.77 0.73; Si -3.37 -0.54 0.35; Si -1.33 0.24 -3.26; O 0.12 2.90 -2.09"}, "hops": [{"top_eV": 3.19, "top_is": "the highest point of a pull or a band, as no saddle converged", "neighbours_at_the_top_Å": "F 1.88, O 2.44, Si 2.49, O 2.75, O 2.88, O 2.89", "next_site_eV": 0.56, "neighbours_there_Å": "O 1.86, F 1.87, O 2.55, Si 2.63, Si 2.65", "guest_moves_Å": 0.3, "film's_largest_move_Å": 2.7, "lesser_sites_passed": 1}, {"top_eV": 3.16, "neighbours_at_the_top_Å": "O 1.91, F 2.14, O 2.38, Si 2.54, F 2.59, Si 2.62", "next_site_eV": 0.96, "neighbours_there_Å": "F 1.87, O 1.94, F 2.34, O 2.40, Si 2.56, Si 2.63", "guest_moves_Å": 2.0, "film's_largest_move_Å": 2.4}, {"top_eV": 4.3, "neighbours_at_the_top_Å": "F 1.82, O 2.31, O 2.34, Si 2.64, Si 2.78", "next_site_eV": 1.49, "neighbours_there_Å": "F 1.85, F 1.86, O 2.48, Si 2.62, Si 2.70, F 2.75", "guest_moves_Å": 1.7, "film's_largest_move_Å": 3.5}, {"top_eV": 3.62, "top_is": "the highest point of a pull or a band, as no saddle converged", "neighbours_at_the_top_Å": "F 1.87, F 2.19, F 2.40, O 2.53, Si 2.60", "next_site_eV": 0.82, "neighbours_there_Å": "O 1.84, F 1.86, Si 2.63, Si 2.64, F 2.70", "guest_moves_Å": 2.8, "film's_largest_move_Å": 2.2, "lesser_sites_passed": 4}, {"top_eV": 4.22, "neighbours_at_the_top_Å": "O 1.85, F 2.24, O 2.26, O 2.52, Si 2.72", "next_site_eV": 1.57, "neighbours_there_Å": "O 1.90, O 1.96, O 2.29, F 2.46, Si 2.52, Si 2.57", "guest_moves_Å": 6.3, "film's_largest_move_Å": 2.0, "lesser_sites_passed": 6}, {"top_eV": 4.31, "neighbours_at_the_top_Å": "O 1.73, O 1.96, F 2.20, Si 2.51, F 2.65, O 2.89", "next_site_eV": 3.48, "neighbours_there_Å": "O 1.80, O 1.89, O 2.50, Si 2.62, O 2.66", "guest_moves_Å": 4.0, "film's_largest_move_Å": 2.3, "lesser_sites_passed": 5}], "film's_bonds_changed_at_the_end": {"broken": {"Si–O": 4}, "made": {"Si–F": 1, "Si–O": 3}}, "lasting_change_in_the_film_eV": 6.29}}, "cell 2": {"search": "245 pulls (80 of them drawing together atoms of the film that had lost a bond) and 10 bands met 230 sites and 11 converged saddles, in 13,420 force calls, of which the last 7,800 gained little or nothing.", "barrier_eV": {"r²SCAN+rVV10": 5.53, "PBEsol": 5.28, "HSE06": 5.71, "DD-PBE0": 5.65}, "r²SCAN": {"lowest_site": {"film's_bonds_changed": {"broken": {"Si–F": 2}}, "neighbours_Å": "F 1.84, F 1.86, Si 2.65, Si 2.67, O 2.93", "guest's_Bader_charge_e": 1.83, "cell's_moment_μB": 1.0, "guest's_Hirshfeld_moment_μB": 0.82, "highest_filled_level": {"over_the_film's_valence_edge_eV": 2.73, "share_on_the_guest": 0.74}, "lowest_empty_level": {"over_the_film's_valence_edge_eV": 4.87, "share_on_the_guest": 0.66}, "film's_strain_energy_eV": 12.51, "atoms_within_3.6_Å_of_the_guest_xyz": "F -0.61 1.59 -0.71; F -0.45 -1.75 0.43; Si -0.27 0.13 2.63; Si 2.56 0.03 -0.76; O -2.09 -1.02 -1.77; O 0.10 -2.10 -2.52; O 0.52 -1.22 3.12; O -3.39 -0.40 0.36; O 3.13 1.44 -0.14"}, "highest_top": {"distance_from_the_lowest_site_Å": 4.4, "film's_bonds_changed_since_then": {"broken": {"Si–O": 1}, "made": {"Si–F": 1}}, "neighbours_Å": "F 2.05, O 2.14, O 2.15, O 2.27, O 2.42, O 2.58, O 2.83", "guest's_Bader_charge_e": 1.57, "cell's_moment_μB": 3.0, "guest's_Hirshfeld_moment_μB": 2.07, "highest_filled_level": {"over_the_film's_valence_edge_eV": 4.64, "share_on_the_guest": 0.54}, "lowest_empty_level": {"over_the_film's_valence_edge_eV": 6.1, "share_on_the_guest": 0.35}, "film's_strain_energy_eV": 11.21, "atoms_within_3.6_Å_of_the_guest_xyz": "F 1.30 0.67 -1.43; O -1.72 -1.01 0.77; O 1.97 -0.65 0.56; O -1.20 0.37 -1.89; O 0.28 -2.39 -0.25; O -0.16 2.50 -0.64; Si -0.64 -2.26 1.11; O 1.76 1.90 1.13; Si 2.36 0.46 1.63; Si -0.82 1.98 -2.03; Si 1.67 -2.20 -1.32; Si -2.86 -0.03 1.44; Si 1.36 2.90 -0.06; O 0.00 -1.97 2.56; F -3.44 0.72 0.19; O -2.31 1.04 2.48; O 1.82 0.00 3.07"}, "hops": [{"top_eV": 3.03, "neighbours_at_the_top_Å": "F 1.91, O 2.14, F 2.22, Si 2.35, O 2.85", "next_site_eV": 1.38, "neighbours_there_Å": "F 1.86, O 1.87, O 2.10, Si 2.51, F 2.51", "guest_moves_Å": 2.0, "film's_largest_move_Å": 2.4, "lesser_sites_passed": 2}, {"top_eV": 2.24, "neighbours_at_the_top_Å": "F 1.85, O 1.92, O 2.19, O 2.32, Si 2.45", "next_site_eV": 1.57, "neighbours_there_Å": "F 1.86, O 1.90, O 2.06, Si 2.50, O 2.83", "guest_moves_Å": 1.5, "film's_largest_move_Å": 0.7}, {"top_is": "the highest point of a pull or a band, as no saddle converged", "neighbours_at_the_top_Å": "F 2.05, O 2.14, O 2.15, O 2.27, O 2.42, O 2.58, O 2.83", "next_site_eV": 2.38, "neighbours_there_Å": "F 1.91, O 1.92, O 1.94, O 2.49, Si 2.50, O 2.52", "guest_moves_Å": 1.5, "film's_largest_move_Å": 2.8}, {"top_eV": 4.81, "neighbours_at_the_top_Å": "O 1.85, F 1.89, O 2.25, O 2.30, Si 2.56, O 2.88", "next_site_eV": 3.43, "neighbours_there_Å": "F 1.95, O 1.96, O 2.31, O 2.32, O 2.35, Si 2.73", "guest_moves_Å": 3.4, "film's_largest_move_Å": 6.4, "lesser_sites_passed": 7}, {"top_eV": 5.42, "top_is": "the highest point of a pull or a band, as no saddle converged", "neighbours_at_the_top_Å": "O 1.86, F 1.92, O 2.24, O 2.36, O 2.38", "next_site_eV": 4.11, "neighbours_there_Å": "O 1.74, F 1.95, O 2.28, O 2.47", "guest_moves_Å": 4.7, "film's_largest_move_Å": 3.9, "lesser_sites_passed": 4}, {"top_eV": 4.73, "top_is": "the highest point of a pull or a band, as no saddle converged", "neighbours_at_the_top_Å": "O 1.72, F 1.95, O 2.29, O 2.38", "next_site_eV": 4.0, "neighbours_there_Å": "O 1.71, F 1.93, O 2.14, O 2.25, O 2.30", "guest_moves_Å": 1.1, "film's_largest_move_Å": 1.0}], "film's_bonds_changed_at_the_end": {"broken": {"Si–O": 2}, "made": {"Si–Si": 1, "Si–F": 1}}, "lasting_change_in_the_film_eV": 11.12}}, "cell 3": {"search": "5 paths that a learned potential proposed, 525 pulls (203 of them drawing together atoms of the film that had lost a bond) and 25 bands met 358 sites and 36 converged saddles, in 26,465 force calls, of which the last 7,838 gained little or nothing.", "barrier_eV": {"r²SCAN": 3.86, "r²SCAN+rVV10": 3.83, "PBEsol": 4.05, "HSE06": 3.95, "DD-PBE0": 4.13}, "r²SCAN": {"lowest_site": {"film's_bonds_changed": {"broken": {"Si–O": 2}}, "neighbours_Å": "O 1.88, O 1.89, F 2.46, Si 2.59, Si 2.62", "guest's_Bader_charge_e": 1.87, "cell's_moment_μB": 1.0, "guest's_Hirshfeld_moment_μB": 0.82, "highest_filled_level": {"over_the_film's_valence_edge_eV": 2.73, "share_on_the_guest": 0.72}, "lowest_empty_level": {"over_the_film's_valence_edge_eV": 4.75, "share_on_the_guest": 0.64}, "film's_strain_energy_eV": 11.92, "atoms_within_3.6_Å_of_the_guest_xyz": "O 0.18 -1.07 -1.54; O -0.12 0.11 1.88; F -1.90 -1.49 0.46; Si -1.09 1.96 -1.30; Si 1.86 1.77 0.54; O 0.12 2.29 -2.38; Si 0.55 -0.06 3.36; F 2.51 1.31 1.95; Si -0.22 -1.73 -2.97; O 1.03 3.15 0.95; O -1.29 3.31 -0.40"}, "highest_top": {"distance_from_the_lowest_site_Å": 2.1, "film's_bonds_changed_since_then": {"made": {"Si–O": 2}}, "neighbours_Å": "O 2.25, O 2.48, Si 2.53, O 2.74", "guest's_Bader_charge_e": 0.91, "cell's_moment_μB": 3.0, "guest's_Hirshfeld_moment_μB": 2.56, "highest_filled_level": {"over_the_film's_valence_edge_eV": 3.96, "share_on_the_guest": 0.79}, "lowest_empty_level": {"over_the_film's_valence_edge_eV": 5.17, "share_on_the_guest": 0.71}, "film's_strain_energy_eV": 3.38, "atoms_within_3.6_Å_of_the_guest_xyz": "O -2.08 0.01 -0.86; O 1.27 -0.74 -1.99; Si 0.05 1.77 1.80; O 1.44 2.19 0.80; O -1.23 0.90 2.67; Si -2.73 1.57 -0.74; Si -2.28 -1.20 -2.00; O -1.65 2.58 -1.35; O -1.14 -0.92 -3.10; O 3.50 -0.18 -0.62; Si 2.89 -0.36 -2.10"}, "hops": [{"top_eV": 3.86, "neighbours_at_the_top_Å": "O 2.25, O 2.48, Si 2.53, O 2.74", "next_site_eV": 1.24, "neighbours_there_Å": "O 1.89, O 1.93, Si 2.56, Si 2.67, O 2.89", "guest_moves_Å": 3.1, "film's_largest_move_Å": 1.9, "lesser_sites_passed": 4}, {"top_eV": 3.09, "neighbours_at_the_top_Å": "O 1.81, Si 2.54, O 2.68, O 2.84", "next_site_eV": 0.87, "neighbours_there_Å": "O 1.93, O 1.94, O 2.43, Si 2.55, Si 2.56", "guest_moves_Å": 3.5, "film's_largest_move_Å": 1.7, "lesser_sites_passed": 3}, {"top_eV": 3.63, "neighbours_at_the_top_Å": "O 1.90, O 1.96, O 2.03, O 2.47, Si 2.49", "next_site_eV": 1.22, "neighbours_there_Å": "O 1.88, O 1.89, O 1.90, O 2.15, Si 2.50", "guest_moves_Å": 2.1, "film's_largest_move_Å": 3.2, "lesser_sites_passed": 4}, {"top_eV": 3.51, "neighbours_at_the_top_Å": "O 1.87, O 1.93, O 2.00, O 2.13, Si 2.50", "next_site_eV": 0.8, "neighbours_there_Å": "O 1.84, F 1.89, Si 2.59, Si 2.61", "guest_moves_Å": 2.9, "film's_largest_move_Å": 2.9, "lesser_sites_passed": 4}, {"top_eV": 2.53, "neighbours_at_the_top_Å": "F 1.88, F 2.17, O 2.40, Si 2.43, O 2.45, O 2.78", "next_site_eV": 0.36, "neighbours_there_Å": "F 1.87, F 1.88, Si 2.59, O 2.62, Si 2.62, O 2.89", "guest_moves_Å": 2.5, "film's_largest_move_Å": 1.8, "lesser_sites_passed": 3}, {"top_eV": 3.81, "top_is": "the highest point of a pull or a band, as no saddle converged", "neighbours_at_the_top_Å": "F 1.82, O 2.30, O 2.37, Si 2.53, O 2.83, Si 2.99", "next_site_eV": 0.56, "neighbours_there_Å": "O 1.89, O 1.93, F 2.35, Si 2.53, Si 2.56", "guest_moves_Å": 2.6, "film's_largest_move_Å": 1.8, "lesser_sites_passed": 2}], "film's_bonds_changed_at_the_end": {"broken": {"Si–O": 2}, "made": {"Si–O": 2}}, "lasting_change_in_the_film_eV": 0.0}}}, "doubts": ["Some of these results are doubtful; see the notes after them."], "notes_on_the_results": {"doubts": ["In cell 1 the guest leaves the film damaged, so a lower way probably exists, which may be a collective one.", "At the highest top in cell 2, the state in r²SCAN, r²SCAN+rVV10, PBEsol, HSE06 and DD-PBE0 has a moment of about 3 μB, but the structure was found with 1.", "The highest top in cell 2 is the highest point of a pull or a band, as no saddle converged, so it's rough.", "In cell 2 the guest leaves the film damaged, so a lower way probably exists, which may be a collective one.", "In cell 2 a clearly lower chain goes 9.5 Å, so the barrier depends much on the distance that is asked.", "At the highest top in cell 3, the state in r²SCAN, r²SCAN+rVV10, PBEsol, HSE06 and DD-PBE0 has a moment of about 3 μB, but the structure was found with 1."]}, "run_times": ["further relaxations at one charge, in r²SCAN at the searches' cutoff, in our DFT code, 3 runs (113 atoms): 188 to 209 s each on one H100.", "a stretch of the search for hops, in r²SCAN at the searches' cutoff, in our DFT code, 11 runs (113 atoms): 120 to 4,324 s each on one H100.", "searches for saddles and their ends with a learned potential, and not DFT, 8 runs (113 atoms): 679 to 1,057 s each on one shared H100.", "relaxations of the film with the guest taken out, in r²SCAN at the searches' cutoff, in our DFT code, 4 runs (112 atoms): 350 to 686 s each on 4 vCPUs (AMD EPYC 9755).", "single points in r²SCAN, with the search for lower states, in our DFT code, 12 runs (112 to 113 atoms): 52 to 1,047 s each on 8 vCPUs (AMD EPYC 9755).", "single points in r²SCAN, then r²SCAN+rVV10, then PBEsol, with the search for lower states, in our DFT code, 8 runs (113 atoms): 224 to 432 s each on 8 vCPUs (AMD EPYC 9755).", "single points in HSE06, then DD-PBE0, with the search for lower states, in our DFT code, 8 runs (113 atoms): 28 to 48 s each on one H100.", "saddles from proposed paths, in r²SCAN at the searches' cutoff, in our DFT code (113 atoms): 342 s on one H100.", "bands that could complete a lower chain, in r²SCAN at the searches' cutoff, in our DFT code, 2 runs (113 atoms): 200 to 233 s each on one H100."]}